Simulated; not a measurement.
{"material": "amorphous Zn₆₇Ga₂₆In₇ oxide", "family": "amorphous oxide semiconductors", "design": {"base": "Zn", "second": "In", "second_percent": 7, "third": "Ga", "third_percent": 26, "fourth": null, "fourth_percent": 0}, "nominal_atomic_percent": {"Ga": 12.01, "In": 3.23, "O": 53.81, "Zn": 30.95}, "method": "One cell of this glass, which learned potentials quenched from the melt and DFT then relaxed. One cell's values scatter about the glass's. Springs kept the hot anions from pairing. So fast a quench leaves more disorder than a real glass has, and the composition may really crystallise or unmix. VASP then calculated the cells in r²SCAN+rVV10 at one k-point, without spin. A cell counts as relaxed if no force is over 0.15 eV/Å. A learned potential proposes how the ions follow a strain or a field, and directions in which it slides are pinned. That can leave one cell's modulus a fifth too high. The moduli are Voigt's averages, an upper bound. Neighbours are counted within 1.32 times the cation's usual distance to its three nearest anions, and their means are over the cations. The mean bond length averages each kind of bond's median. The formation energy is from the elements' crystals and molecules, whose runs had their own cutoff and k-meshes, with no correction. The electrons' responses are plain r²SCAN's. ε∞ is from our DFT code, by perturbation theory on a 3×3×3 mesh, with the cells as VASP had relaxed them. The ions' part of κ is VASP's, with Born charges from a finite field at one k-point. The spectrum is VASP's, of independent electrons on a 3×3×3 mesh, with the empty bands raised by HSE06's shift. Tauc's line is fitted where α is 30,000 to 200,000 per cm, and no gap is given where it ends well below the cells' lowest transitions. The index is at 633 nm, from our DFT code's ε∞, with that spectrum's dispersion.", "check_against_measurements": {"summary": "Against measurements on dense films and bulk glasses of oxides and oxynitrides, this method's mean error, and its root-mean-square error in a change, were: density 1% low and 5% (45 cases); Young's modulus 18% low and 21% (29 cases); index 1% high and 3% (34 cases); dielectric constant κ 3% low and 37% (76 cases); Tauc gap 13% low and 23% (31 cases, and 1 with no value). Over amorphous materials of all sorts, they were 1% high and 2% for 50 bond lengths, and 1% high and 13% for 53 coordination numbers. No formation energy or thermal conductivity was compared. Those cases had ε∞ from VASP's finite field at one k-point, so the index and κ with our DFT code's ε∞ haven't been compared with measurements.", "properties": {"density": {"bar": "met", "least_change_taken_as_resolved": "12%"}, "Young's modulus": {"bar": "missed, with an error in a change of 21% (23% among films), against a bar of 11% and 64% for predicting no change", "least_change_taken_as_resolved": "26%"}, "refractive index": {"bar": "missed, with an error in a change of 4.1% among films, against a bar of 3.5% and 19% for predicting no change", "least_change_taken_as_resolved": "7%"}, "dielectric constant κ": {"bar": "missed, with an error in a change of 37% (45% among films), against a bar of 15% and 90% for predicting no change", "least_change_taken_as_resolved": "57%"}, "mean bond length": {"bar": "missed, with an error in a change of 2.7% among films, against a bar of 2% and 22% for predicting no change", "least_change_taken_as_resolved": "4%"}, "mean coordination number": {"bar": "missed, with an error in a change of 13% (15% among films), against a bar of 10% and 69% for predicting no change", "least_change_taken_as_resolved": "17%"}}}, "atoms_in_the_cell": {"Ga": 13, "In": 3, "O": 56, "Zn": 32}, "density_g_per_cm3": 5.562, "youngs_modulus_gpa": 104.483, "mean_coordination": 4.333, "mean_bond_length_angstrom": 1.971, "formation_energy_ev_per_atom": -1.692, "static_dielectric_constant": 11.821, "refractive_index": 2.072, "bulk_modulus_gpa": 106.106, "shear_modulus_gpa": 39.106, "electronic_dielectric_constant": 4.072, "hse06_gap_between_levels_at_gamma_ev": 2.521, "failures": [], "structure_from_the_learned_potential": {"cubic_cell_side_angstrom": 10.85, "positions_angstrom": {"Ga": [[7.901, 5.688, 2.358], [4.674, 2.497, 5.1], [3.259, 4.213, 10.37], [10.185, 0.711, 1.119], [4.541, 5.951, 7.893], [3.734, 7.202, 4.743], [4.03, 10.132, 10.523], [10.241, 9.437, 5.914], [10.493, 4.445, 3.429], [0.701, 7.595, 3.736], [1.906, 3.533, 5.193], [1.746, 0.741, 6.349], [9.04, 8.819, 2.531]], "In": [[10.371, 0.556, 8.699], [7.642, 0.835, 6.917], [7.041, 0.678, 3.303]], "O": [[0.57, 0.235, 10.478], [6.168, 10.03, 7.251], [4.162, 4.033, 1.233], [4.624, 7.429, 8.953], [1.106, 4.51, 6.605], [7.0, 4.69, 1.085], [9.852, 9.738, 1.195], [8.741, 5.124, 9.41], [8.49, 9.84, 6.198], [0.337, 9.785, 7.645], [1.096, 7.707, 1.98], [1.961, 7.567, 5.088], [2.951, 9.641, 2.998], [2.738, 8.847, 0.08], [10.54, 6.072, 4.22], [8.989, 1.215, 2.534], [10.34, 7.552, 6.618], [9.619, 2.412, 0.224], [8.688, 4.645, 6.197], [2.926, 2.191, 5.981], [4.347, 6.081, 6.069], [7.304, 6.91, 6.16], [1.637, 3.221, 10.154], [5.853, 9.966, 10.352], [8.125, 1.574, 4.973], [3.265, 4.788, 8.538], [10.146, 8.767, 4.055], [3.337, 10.654, 8.866], [9.362, 2.167, 7.673], [7.056, 2.618, 9.621], [5.096, 0.952, 4.125], [7.571, 7.581, 9.337], [8.292, 0.09, 9.031], [6.522, 6.278, 3.381], [3.103, 10.325, 6.232], [8.83, 7.104, 1.67], [3.209, 3.707, 4.004], [0.763, 4.602, 1.973], [10.781, 7.471, 10.271], [6.559, 1.564, 1.387], [8.713, 4.146, 3.059], [5.219, 7.53, 1.242], [3.591, 6.446, 3.059], [6.06, 4.929, 8.295], [0.139, 3.095, 4.615], [3.473, 0.732, 0.715], [5.091, 8.516, 4.656], [5.574, 1.851, 6.845], [1.942, 7.467, 8.079], [2.582, 5.844, 0.212], [1.267, 1.625, 7.922], [4.207, 2.609, 9.798], [5.932, 3.792, 4.776], [0.308, 0.22, 5.315], [0.775, 1.448, 2.147], [7.401, 9.459, 3.092]], "Zn": [[5.996, 8.165, 2.898], [4.804, 2.203, 0.848], [6.087, 5.653, 5.217], [2.358, 1.331, 9.854], [4.02, 10.201, 4.467], [8.952, 6.841, 10.484], [8.943, 3.158, 9.334], [10.154, 1.296, 4.076], [0.776, 6.231, 0.747], [6.788, 8.762, 5.887], [6.969, 0.8, 10.4], [6.868, 4.591, 10.064], [2.437, 9.26, 7.754], [0.712, 9.093, 0.394], [0.594, 2.994, 0.862], [7.79, 3.464, 4.945], [2.755, 4.741, 2.461], [4.58, 0.238, 7.417], [1.903, 3.482, 8.124], [0.007, 7.959, 8.449], [10.176, 3.52, 6.56], [7.241, 9.34, 8.708], [5.896, 7.836, 10.357], [2.262, 0.296, 2.178], [9.139, 6.456, 5.566], [7.76, 5.943, 7.849], [8.081, 2.863, 1.465], [1.244, 6.472, 6.544], [3.181, 8.024, 1.863], [5.176, 5.624, 1.865], [2.867, 7.212, 9.771], [5.488, 2.965, 8.411]]}}, "structure_relaxed_by_dft": {"cubic_cell_side_angstrom": 10.817, "positions_angstrom": {"Ga": [[7.879, 5.671, 2.356], [4.65, 2.5, 5.061], [3.262, 4.202, 10.347], [10.149, 0.701, 1.116], [4.526, 5.957, 7.864], [3.716, 7.193, 4.736], [4.03, 10.103, 10.501], [10.216, 9.407, 5.9], [10.457, 4.425, 3.424], [0.702, 7.591, 3.717], [1.895, 3.511, 5.179], [1.744, 0.729, 6.35], [9.003, 8.792, 2.513]], "In": [[10.344, 0.551, 8.685], [7.62, 0.847, 6.904], [7.012, 0.677, 3.297]], "O": [[0.59, 0.238, 10.455], [6.155, 10.016, 7.236], [4.165, 4.012, 1.234], [4.604, 7.452, 8.907], [1.096, 4.495, 6.59], [6.969, 4.684, 1.075], [9.793, 9.698, 1.152], [8.739, 5.101, 9.382], [8.464, 9.822, 6.184], [0.352, 9.759, 7.628], [1.091, 7.692, 1.959], [1.945, 7.567, 5.082], [2.933, 9.585, 2.992], [2.726, 8.822, 0.071], [10.503, 6.061, 4.203], [8.952, 1.187, 2.528], [10.291, 7.526, 6.6], [9.589, 2.396, 0.223], [8.645, 4.642, 6.181], [2.925, 2.189, 5.991], [4.314, 6.035, 6.041], [7.275, 6.906, 6.146], [1.629, 3.227, 10.128], [5.858, 9.933, 10.331], [8.1, 1.569, 4.964], [3.247, 4.801, 8.529], [10.104, 8.753, 4.039], [3.339, 10.627, 8.841], [9.334, 2.153, 7.638], [7.037, 2.603, 9.568], [5.073, 0.945, 4.096], [7.549, 7.539, 9.304], [8.29, 0.077, 9.018], [6.51, 6.278, 3.38], [3.103, 10.283, 6.221], [8.82, 7.075, 1.66], [3.193, 3.661, 3.97], [0.749, 4.589, 1.959], [10.752, 7.436, 10.237], [6.547, 1.556, 1.384], [8.676, 4.115, 3.05], [5.194, 7.502, 1.231], [3.576, 6.415, 3.058], [6.039, 4.925, 8.276], [0.126, 3.071, 4.611], [3.464, 0.734, 0.732], [5.082, 8.498, 4.65], [5.574, 1.861, 6.796], [1.933, 7.435, 8.051], [2.592, 5.833, 0.248], [1.262, 1.622, 7.922], [4.193, 2.591, 9.758], [5.909, 3.793, 4.708], [0.323, 0.213, 5.288], [0.766, 1.443, 2.165], [7.37, 9.431, 3.099]], "Zn": [[5.96, 8.155, 2.88], [4.803, 2.19, 0.849], [6.07, 5.64, 5.205], [2.357, 1.331, 9.822], [3.996, 10.17, 4.453], [8.923, 6.815, 10.461], [8.929, 3.146, 9.298], [10.112, 1.275, 4.067], [0.765, 6.203, 0.743], [6.767, 8.758, 5.85], [6.965, 0.793, 10.365], [6.846, 4.571, 10.028], [2.455, 9.22, 7.752], [0.713, 9.071, 0.384], [0.601, 2.972, 0.868], [7.762, 3.456, 4.916], [2.739, 4.724, 2.441], [4.572, 0.256, 7.395], [1.89, 3.482, 8.111], [0.0, 7.928, 8.421], [10.132, 3.511, 6.531], [7.243, 9.295, 8.666], [5.883, 7.815, 10.321], [2.254, 0.292, 2.193], [9.088, 6.457, 5.517], [7.757, 5.917, 7.814], [8.054, 2.855, 1.466], [1.232, 6.445, 6.52], [3.172, 7.976, 1.839], [5.163, 5.599, 1.882], [2.849, 7.183, 9.743], [5.466, 2.963, 8.366]]}}, "run_times": ["r²SCAN response to a field in our DFT code, 4 runs (97 to 104 atoms): 29 to 43 s each on one H100."]}